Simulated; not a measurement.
{"formula": "TiSi", "space_group": "Pnma", "property": "dilute substitutional solute", "of": {"solute": "Te"}, "method": {"name": "r²SCAN supercell, relaxed in a fixed cell and corrected for its strain", "program": "dft", "known_error": "In pure non-magnetic metals, plain r²SCAN missed 22 measured heats of solution by 0.13 eV on average and up to 0.5, 32 changes of volume by 0.6 Å³ and up to 3.8, with transition metals' the worst, and 18 bindings with a vacancy by 0.07 eV and up to 0.2, and all three heats at saturation were 0.3 to 0.7 eV too high; no compound was checked."}, "notes": ["One atom of Te took the place of one of Si or Ti in a supercell of 64 atoms that repeats every 10.0 Å, and the atoms were relaxed in the fixed cell. Each of two unlike sites was calculated.", "No site between the atoms was calculated. Each relaxation kept its starting symmetry, so a lower form with less would have been missed. Zero-point motion and the entropy of vibrations are left out."], "values": {"replaces": "Si", "heat_of_solution_from_its_element_eV": 1.89, "chemical_potential_of_the_replaced_atom_for_that_heat_from_its_element_eV": -0.59, "heat_of_solution_at_saturation_eV": 2.66, "change_of_volume_Å3_per_solute_atom": 10.8}, "structure": {"cell": {"a": 6.508, "b": 3.631, "c": 4.99}, "sites": [["Ti", "4c", 0.1759, 0.25, 0.1284], ["Si", "4c", 0.044, 0.25, 0.6448]], "relaxed_in": "r²SCAN", "starting_structure": "a calculated one from the Materials Project"}, "ground_state": {"method": "r²SCAN", "program": "dft", "energy_above_hull_meV_per_atom": 0, "magnetic_order": "none"}, "notes_on_the_results": {"notes": ["Its heat of solution on Si is 1.89 eV, counted from trigonal Te (space group P3_121). That is for the growth of the host that favours the solute most, with a chemical potential, counted from the element at 0 K, of −0.59 eV for Si, in equilibrium with solid Ti₅Si₄ from the Materials Project. It would be 4.02 eV on Ti, in the growth that favours each. At saturation the heat on Si is 2.66 eV, with chemical potentials, counted from the elements at 0 K, of −0.77 eV for Te and −0.59 eV for Si, in equilibrium with solid Ti₅Si₄ from the Materials Project and solid Ti₄SiTe₄ (structure by analogy). The higher that is, the less dissolves.", "Relaxing moves the nearest atoms: 2 Si by 0.16 Å outwards on average; 7 Ti by between 0.01 Å inwards and 0.17 Å outwards. By the cell's stress and the host's bulk modulus, each atom of Te would swell the crystal by 10.8 Å³, or 73% of a mean atom's volume. For the fixed cell's strain, 0.04 eV has been taken off its energy there. For so large a misfit, larger cells changed the heats by up to 0.2 eV in our tests. No moment was put on the solute."]}, "run_times": {"this_property": ["Choice of a supercell: 2 s on 16 vCPUs (Intel Xeon).", "r²SCAN single point, 3 runs (8 atoms, 1,152 k-points): 18 to 19 s each on 4 vCPUs (AMD EPYC), summing to 55 s.", "r²SCAN single point, 4 runs (64 atoms): from 68 s (3×3×3 k-mesh, spin-polarised) to 6.6 min (144 k-points) on 16 vCPUs, summing to 11 min.", "r²SCAN relaxation in a fixed cell, 4 runs (64 atoms, 3×3×3 k-mesh): from 44 s (4 steps) to 69 s (6 steps) on 16 vCPUs (AMD EPYC), summing to 3.7 min.", "Together these used 4.1 vCPU-hours.", "Its runs, timed or not, include those on the perfect crystal, but not any shared ones behind its elements' energies and its competing phases."]}}